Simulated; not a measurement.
{"property": "core-level binding energies and their shifts (XPS)", "molecule": "Ru(chd)(CO)3", "molecule_name": "tricarbonyl(1,3-cyclohexadiene)ruthenium", "structure_from": "One conformer of a single free molecule, which r²SCAN+rVV10 in our DFT code relaxed from the learned potential OrbMol's. Some such vapours are largely dimers, and some of these compounds may never have been made.", "series": ["Core levels of compounds of Ru, as free molecules, changing the ligands"], "definition": "A binding energy is the energy that takes one electron out of that atom's core shell, with the other electrons relaxed and the nuclei held, as in the main line of an X-ray photoelectron spectrum (XPS). It counts from the vacuum level. A shift is this line less the other, so that a positive one is a higher binding energy. Its initial-state part is the change in the depth of the shell's Kohn–Sham level without a hole, and its final-state part is the rest, which is negative where the hole is better screened. Satellites, multiplets and vibrations are left out.", "method": "Plane-wave PAW DFT in VASP 6.6.1, in r²SCAN, HSE06, RPBE and PBEsol, all on that one structure, with a cutoff of 450 eV, real-space projectors, Gaussian smearing of 0.05 eV and a cube 17 Å wide, with the Coulomb kernel cut off. The PAW files are Ru, C, H and O. Each energy is the difference of two self-consistent total energies, with and without the hole (ΔSCF). The hole is spherical and has no spin, and the rest of the core is frozen. The runs have no spin. The electron leaves the molecule. With a hole the bands' fillings are held, with few or no empty bands, so VASP's warnings of too few bands and of their order are expected. The energy is minimised until a step gains under 3 meV, or for at most 40 steps (twice, if those still gain over 30), in PBEsol from the ground state's orbitals, and then in each other functional from the last one's. That aims at the state which grows out of the ground state, though where the hole pulls an empty level down, electrons can drift into it. Charges are Bader's, from critic2, and count the hole's own. They're only a rough guide to a shift, since a hole makes its atom's basin swell, and the border between two atoms of one element moves easily.", "scale": "The calculation gives only differences, so each functional is made to match one measured line of each element, which no shift depends on: Ru 3d5/2 at 280 eV from the Fermi level in ruthenium (as given by the X-Ray Data Booklet), with HSE06 made to match r²SCAN on RuCp2 gas instead; C 1s at 290.84 eV in CH4 gas (as given by Wang and Chong, 2025); O 1s at 539.9 eV in H2O gas (as given by Ozaki et al., 2016). ", "known_errors": "Our lab check was on free molecules. r²SCAN missed 90 measured shifts between two gases or two atoms of one by 0.14 eV on average, or 7% of their mean size (HSE06 by 0.16 eV, RPBE by 0.21 eV and PBEsol by 0.17 eV), and by 0.8 at most, and had the right sign in 86 of the 86 of 0.2 eV or more. That met our own marks. It didn't cover all of this molecule's elements. A transition metal's own line in a compound is less sure: r²SCAN missed 6 measured shifts of Ti, Cr, Fe and Co between gases by 0.45 eV on average, or 18% (HSE06 by 0.30 eV). The scale of Ru is set in a metallic crystal, and carries over to other materials less well. On such scales r²SCAN's binding energies of gases were off from measurements by -0.1 to +0.1 eV for Sn, -1.2 to -0.3 eV for Ti, -1.1 to -0.3 eV for Cr, +0.3 to +0.4 eV for Fe and +0.2 to +0.9 eV for Co (at most 0.3%), and no other element was tested. A distance between such a line and another element's has that error too, and shifts between like compounds should be surer. On the molecules by which we chose the PAW files, r²SCAN's shifts differed on average from those of all-electron PySCF, whose whole core relaxes, by 0.34 eV for Ru (5%; 3 molecules; 0.07 eV in the final-state part alone), 0.05 eV for C (1%; 10 molecules; 0.03 eV in the final-state part alone) and 0.03 eV for O (2%; 8 molecules; 0.05 eV in the final-state part alone). A line also depends on its structure: bonds 0.02 Å shorter moved one molecule's Hf 4f by 0.22 eV.", "lines": [{"line": "Ru 3d5/2", "atom": "Ru1", "which_is": "Ru bonded to 7 C", "atoms_like_it_with_itself": 1, "bond_lengths_ang": {"C": "1.91 to 2.22"}, "binding_energy_eV": {"r²SCAN": 287.41, "HSE06": 287.27, "RPBE": 287.22, "PBEsol": 287.23}, "shifts": [{"from": "free RuCp2's Ru bonded to 10 C", "eV": {"r²SCAN": 1.65, "HSE06": 1.5, "RPBE": 1.57, "PBEsol": 1.52}, "initial-state_part_in_r²SCAN_eV": 1.96, "final-state_part_in_r²SCAN_eV": -0.31}], "in_r²SCAN": {"bader_charge_without_and_with_the_hole_e": [0.72, 0.35]}}, {"line": "C 1s", "atom": "C2", "which_is": "C bonded to 2 H and 2 C", "atoms_like_it_with_itself": 2, "bond_lengths_ang": {"H": [1.09, 1.1], "C": [1.51, 1.54]}, "binding_energy_eV": {"r²SCAN": 290.6, "HSE06": 290.58, "RPBE": 290.52, "PBEsol": 290.66}, "shifts": [{"from": "free CH4's C bonded to 4 H", "eV": {"r²SCAN": -0.24, "HSE06": -0.26, "RPBE": -0.32, "PBEsol": -0.18}, "initial-state_part_in_r²SCAN_eV": 0.89, "final-state_part_in_r²SCAN_eV": -1.13}], "in_r²SCAN": {"bader_charge_without_and_with_the_hole_e": [0.06, -1.06]}}, {"line": "C 1s", "atom": "C3", "which_is": "C bonded to H, 2 C and Ru", "atoms_like_it_with_itself": 2, "bond_lengths_ang": {"H": [1.09], "C": [1.43, 1.51], "Ru": [2.22]}, "binding_energy_eV": {"r²SCAN": 290.13, "HSE06": 290.14, "RPBE": 290.06, "PBEsol": 290.3}, "shifts": [{"from": "free CH4's C bonded to 4 H", "eV": {"r²SCAN": -0.71, "HSE06": -0.7, "RPBE": -0.78, "PBEsol": -0.54}, "initial-state_part_in_r²SCAN_eV": 1.25, "final-state_part_in_r²SCAN_eV": -1.96}], "in_r²SCAN": {"bader_charge_without_and_with_the_hole_e": [-0.1, -1.14]}}, {"line": "C 1s", "atom": "C4", "which_is": "C bonded to H, 2 C and Ru", "atoms_like_it_with_itself": 2, "bond_lengths_ang": {"H": [1.08], "C": [1.41, 1.43], "Ru": [2.19]}, "binding_energy_eV": {"r²SCAN": 290.91, "HSE06": 290.94, "RPBE": 290.78, "PBEsol": 290.99}, "shifts": [{"from": "free CH4's C bonded to 4 H", "eV": {"r²SCAN": 0.06, "HSE06": 0.1, "RPBE": -0.06, "PBEsol": 0.15}, "initial-state_part_in_r²SCAN_eV": 1.75, "final-state_part_in_r²SCAN_eV": -1.69}], "in_r²SCAN": {"bader_charge_without_and_with_the_hole_e": [-0.18, -1.21]}}, {"line": "C 1s", "atom": "C5", "which_is": "C bonded to O and Ru", "atoms_like_it_with_itself": 3, "bond_lengths_ang": {"O": [1.15], "Ru": [1.91]}, "binding_energy_eV": {"r²SCAN": 293.03, "HSE06": 293.46, "RPBE": 292.72, "PBEsol": 293.02}, "shifts": [{"from": "free CH4's C bonded to 4 H", "eV": {"r²SCAN": 2.19, "HSE06": 2.62, "RPBE": 1.88, "PBEsol": 2.18}, "initial-state_part_in_r²SCAN_eV": 3.75, "final-state_part_in_r²SCAN_eV": -1.56}], "in_r²SCAN": {"bader_charge_without_and_with_the_hole_e": [0.98, 0.43]}}, {"line": "O 1s", "atom": "O6", "which_is": "O bonded to C", "atoms_like_it_with_itself": 3, "bond_lengths_ang": {"C": [1.15]}, "binding_energy_eV": {"r²SCAN": 539.18, "HSE06": 539.25, "RPBE": 539.0, "PBEsol": 539.19}, "shifts": [{"from": "free H2O's O bonded to 2 H", "eV": {"r²SCAN": -0.72, "HSE06": -0.65, "RPBE": -0.9, "PBEsol": -0.71}, "initial-state_part_in_r²SCAN_eV": 1.88, "final-state_part_in_r²SCAN_eV": -2.6}], "in_r²SCAN": {"bader_charge_without_and_with_the_hole_e": [-1.15, -0.68]}}], "agreement_of_the_functionals": {"shifts_whose_sign_they_agree_on": 5, "shifts_whose_sign_they_disagree_on": 0, "other_shifts_within_0.1_eV_of_zero_in_one_or_more": 1, "their_mean_span": "0.29 eV, or 31% of the shifts' mean size"}, "structure": {"about": "In Å. The atoms with lines are numbered.", "atoms": ["Ru1 0.00 0.00 0.00", "C2 2.73 0.82 -1.21", "C3 1.56 -1.37 -0.81", "C4 1.70 -1.24 0.62", "C5 -0.93 1.24 1.12", "O6 -2.12 -2.18 0.31", "C 2.50 -0.61 -1.72", "C 1.94 1.08 0.06", "C 1.91 0.08 1.08", "H 3.45 -1.15 -1.77", "H 2.09 -0.60 -2.73", "H 3.79 1.00 -1.02", "H 2.43 1.55 -1.97", "H 1.94 2.11 0.40", "H 1.92 0.31 2.14", "H 1.55 -2.07 1.30", "H 1.24 -2.34 -1.17", "C -0.53 0.68 -1.70", "O -0.77 1.08 -2.75", "O -1.46 2.01 1.78", "C -1.34 -1.35 0.21"]}, "run_times": ["the ground state of a molecule in VASP, in PBEsol and then RPBE and then r²SCAN and then HSE06 (21 atoms): 226 s on 16 vCPUs (Intel Xeon).", "a core hole of a molecule in VASP, in PBEsol and then RPBE and then r²SCAN and then HSE06, 6 runs (21 atoms): 183 to 429 s each on 16 vCPUs (AMD EPYC, Intel Xeon)."]}